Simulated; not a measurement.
{"formula": "Np2BrCl8", "space_group": "C2/m", "property": "magnetic ground state among collinear orders", "method": {"name": "r²SCAN+rVV10", "program": "dft", "known_error": "On compounds of Ce, Yb and the actinides in our tests, it told rightly whether a magnet has a net moment or is an antiferromagnet in 29 of 41, and gave moments to 30 of 43 that have no magnetic order."}, "notes": ["The moments are spins alone, and a site's is that within a sphere whose radius is about 0.4 of its atom's shortest bond.", "A label such as Cl1 counts that element's sites, in the structure's order.", "The values with spin–orbit coupling rest on a further run, with no atom moved and the spins started along c. All the others leave it out. A small change in an actinide's spin doesn't show that the coupling matters little.", "The polarisation is averaged over about 0.1 eV.", "A partly filled 5f shell has several states in r²SCAN, and a calculation can end in one that is up to 0.1 eV per atom above the lowest, with another gap and another ranking of the magnetic orders.", "The moments on neptunium are the spins alone, without the orbital moment, which opposes the spin and is usually as large or larger. The real moments on neptunium, and their order, may be quite different, or they may vanish.", "r²SCAN+rVV10 can give a metal moments that are too large, or that the real one lacks, and can choose the wrong order."], "caution": "Some of these results are doubtful; see the notes after them.", "structure": {"cell": {"a": 14.289, "b": 8.312, "c": 6.996, "beta": 121.44}, "sites": [["Np", "4i", 0.209, 0, 0.0198], ["Br", "2a", 0, 0, 0], ["Cl", "4i", 0.13, 0, 0.6127], ["Cl", "4i", 0.3067, 0, 0.4328], ["Cl", "8j", 0.132, 0.309, 0.9539]], "relaxed_in": "r²SCAN+rVV10", "starting_structure": "a calculated one from the Alexandria database"}, "values": {"magnetic_order": "ferromagnetic", "kind_of_order_is_decided_in_this_method": false, "net_moment_μB_per_formula_unit": 5.0, "magnetisation_T": 0.16, "site_moments_μB": {"Np": 2.53, "Br": -0.08, "Cl1": -0.11, "Cl2": -0.09}, "spin_polarisation_at_fermi_level_percent": 100, "whole_band_gap_of_the_insulating_spin_eV": 2.3, "with_spin_orbit": {"sizes_of_spin_moments_μB": {"Np": 2.37}, "net_spin_moment_μB_per_formula_unit": 4.76}, "without_it_on_the_same_k_points": {"sizes_of_spin_moments_μB": {"Np": 2.53}, "net_spin_moment_μB_per_formula_unit": 5.0}, "list_of_orders": [{"order": "parallel spins", "energy_meV_per_magnetic_atom": 0}, {"order": "spins opposed in none of the Np–Np pairs at 4.37 Å, none at 5.83 Å and all at 6.58 Å", "energy_meV_per_magnetic_atom": 1.6}, {"order": "spins opposed in half of the Np–Np pairs at 4.37 Å, none at 5.83 Å and none at 6.58 Å", "energy_meV_per_magnetic_atom": 3.1}, {"order": "spins opposed in half of the Np–Np pairs at 4.37 Å, none at 5.83 Å and all at 6.58 Å", "energy_meV_per_magnetic_atom": 4.3}, {"order": "spins opposed in half of the Np–Np pairs at 4.37 Å, all at 5.83 Å and all at 6.58 Å", "energy_meV_per_magnetic_atom": 29}]}, "ground_state": {"method": "r²SCAN+rVV10", "program": "dft", "energy_above_hull_meV_per_atom": 113}, "notes_on_the_results": {"notes": ["By their coarse meshes of k-points, the list's energies can be several meV off.", "The crystal's relaxation moved far from the starting structure.", "The magnetic order is undecided, since the lowest states are too close to rank with confidence. One of them has opposed spins and no net moment, and the values are for another. The pairs that Br bridges at over 140° are Np–Br–Np at 5.83 Å (180°).", "This is the lowest state found from 19 collinear starts. The list's distances and energies, per Np, are from rougher runs with fewer k-points, on the structure relaxed from parallel spins. With the two compared states relaxed and with the full k-points, the best other state lies 1.6 meV per Np higher. The list leaves out further states, from +5.7 up.", "The ground state's Fermi level lies about 0.2 eV above a gap of about 0.3 eV, with 1 electron between them for every 11 atoms, and about 0.4 eV below a gap of about 0.3 eV, with 1 hole between them for every 11 atoms. It is a half-metal, with its gap in the minority spin. r²SCAN puts the filled 5f levels of neptunium too high and the empty ones too low, which can close a gap, and then makes its magnetic order and spin polarisation unreliable. Such salts are usually insulators, so the real crystal may well have a gap.", "Spin–orbit coupling takes the ground state's density of states at the Fermi level from 0.33 to 0.25 per eV per atom."]}}